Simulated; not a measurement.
{"series": "Permittivity and gap: rock-salt MgO with n times 1 Ga for Mg and 1 Li for Mg, in the lowest arrangement found, stress-free", "what_changes": "the share", "about": "These values are gathered from the members' own records, and the series may have further members that aren't given here. A pair of members is compared in the methods that have both. The methods disagree on it if two put it in opposite orders, each by more than any stated margin, and it's otherwise too close to tell if one is within that margin. Signs are counted likewise. A percentage is null where the mean size is within the margin. Agreement between methods doesn't show that they're right.", "quantities": [{"quantity": "1000 over the mean static permittivity", "methods_and_checks": [{"for": ["n = 0"], "about": "DFT in VASP at 0 K, in small ordered cells, from structures that the learned potential PET-MAD proposed. Each functional has its own relaxations. Of the checks against measurements that bear on such cells, r²SCAN+rVV10 passed 2 and missed none, as the members' records say. Measured films of about Mg₁₃Be₃O₁₆ have a permittivity of 18 (Lee and others), nearly twice MgO's, which this method misses: r²SCAN+rVV10 gives about 9.6, against MgO's 9.5."}, {"for": ["n = 1 in 16 formula units, Mg₁₄GaLiO₁₆", "n = 2 in 16 formula units, Mg₁₂Ga₂Li₂O₁₆"], "about": "DFT in VASP at 0 K, in small ordered cells, from structures that the learned potential PET-MAD proposed. Each functional has its own relaxations. Of the checks against measurements that bear on such cells, r²SCAN+rVV10 passed 2 and missed 1, as the members' records say. It missed the check of changes with doping and alloying. A doped cell is one arrangement in one shape of cell, either of which can decide the sign of a change. Measured films of about Mg₁₃Be₃O₁₆ have a permittivity of 18 (Lee and others), nearly twice MgO's, which this method misses: r²SCAN+rVV10 gives about 9.6, against MgO's 9.5."}], "members": [{"member": "n = 0", "r²SCAN+rVV10": 105.7, "PBEsol": 99.1, "LDA": 106.3}, {"member": "n = 1 in 16 formula units, Mg₁₄GaLiO₁₆", "r²SCAN+rVV10": 97.5, "PBEsol": 90.4, "LDA": 96.9}, {"member": "n = 2 in 16 formula units, Mg₁₂Ga₂Li₂O₁₆", "r²SCAN+rVV10": 86.5, "PBEsol": 78.9, "LDA": 85.0}], "agreement": {"margin": 0.8, "all methods": {"on_each_member's_sign": {"agree": 3, "disagree": 0}, "on_each_pair's_order": {"agree": 3, "disagree": 0}}, "PBEsol against r²SCAN+rVV10": {"on_each_member's_sign": {"agree": 3, "disagree": 0}, "on_each_pair's_order": {"agree": 3, "disagree": 0}, "mean_difference": -7.1, "mean_absolute_difference_as_percent_of_the_mean_size": 7.4, "mean_absolute_difference_in_changes_between_members_as_percent_of_their_mean_size": 5.2}, "LDA against r²SCAN+rVV10": {"on_each_member's_sign": {"agree": 3, "disagree": 0}, "on_each_pair's_order": {"agree": 3, "disagree": 0}, "mean_difference": -0.5, "mean_absolute_difference_as_percent_of_the_mean_size": 0.9, "mean_absolute_difference_in_changes_between_members_as_percent_of_their_mean_size": 10.9}}}, {"quantity": "the permittivity between fields of ±1 MV/cm along the most polarisable axis", "methods_and_checks": [{"for": ["n = 0"], "about": "DFT in VASP at 0 K, in small ordered cells, from structures that the learned potential PET-MAD proposed. Each functional has its own relaxations. For such cells it has no check against measurements."}, {"for": ["n = 1 in 16 formula units, Mg₁₄GaLiO₁₆", "n = 2 in 16 formula units, Mg₁₂Ga₂Li₂O₁₆"], "about": "DFT in VASP at 0 K, in small ordered cells, from structures that the learned potential PET-MAD proposed. Each functional has its own relaxations. For such cells it has no check against measurements. A doped cell is one arrangement in one shape of cell, either of which can decide the sign of a change."}], "members": [{"member": "n = 0", "r²SCAN+rVV10": 9.47, "PBEsol": 10.1, "LDA": 9.4}, {"member": "n = 1 in 16 formula units, Mg₁₄GaLiO₁₆", "r²SCAN+rVV10": 10.3, "PBEsol": 11.2, "LDA": 10.4}, {"member": "n = 2 in 16 formula units, Mg₁₂Ga₂Li₂O₁₆", "r²SCAN+rVV10": 12.8, "PBEsol": 14.3, "LDA": 12.9}], "agreement": {"margin": 0.4, "all methods": {"on_each_member's_sign": {"agree": 3, "disagree": 0}, "on_each_pair's_order": {"agree": 3, "disagree": 0}}, "PBEsol against r²SCAN+rVV10": {"on_each_member's_sign": {"agree": 3, "disagree": 0}, "on_each_pair's_order": {"agree": 3, "disagree": 0}, "mean_difference": 1.01, "mean_absolute_difference_as_percent_of_the_mean_size": 9.3, "mean_absolute_difference_in_changes_between_members_as_percent_of_their_mean_size": 26.1}, "LDA against r²SCAN+rVV10": {"on_each_member's_sign": {"agree": 3, "disagree": 0}, "on_each_pair's_order": {"agree": 3, "disagree": 0}, "mean_difference": 0.0433, "mean_absolute_difference_as_percent_of_the_mean_size": 0.8, "mean_absolute_difference_in_changes_between_members_as_percent_of_their_mean_size": 5.1}}}, {"quantity": "the gap, in eV", "methods_and_checks": [{"for": ["n = 0"], "about": "DFT in VASP at 0 K, in small ordered cells, from structures that the learned potential PET-MAD proposed. Each functional has its own relaxations, but for the hybrids and any G₀W₀, which are on the r²SCAN+rVV10 structures. Of the checks against measurements that bear on such cells, HSE06 passed 1 and missed none, as the members' records say."}, {"for": ["n = 1 in 16 formula units, Mg₁₄GaLiO₁₆", "n = 2 in 16 formula units, Mg₁₂Ga₂Li₂O₁₆"], "about": "DFT in VASP at 0 K, in small ordered cells, from structures that the learned potential PET-MAD proposed. Each functional has its own relaxations, but for the hybrids and any G₀W₀, which are on the r²SCAN+rVV10 structures. Of the checks against measurements that bear on such cells, HSE06 passed 1 and missed none, as the members' records say. A doped cell is one arrangement in one shape of cell, either of which can decide the sign of a change."}], "members": [{"member": "n = 0", "r²SCAN+rVV10": 5.75, "PBEsol": 4.65, "LDA": 5.04, "HSE06": 6.66, "dielectric-dependent hybrid": 8.11, "G₀W₀": 7.8}, {"member": "n = 1 in 16 formula units, Mg₁₄GaLiO₁₆", "r²SCAN+rVV10": 5.43, "PBEsol": 4.41, "LDA": 4.78, "HSE06": 6.42, "dielectric-dependent hybrid": 7.78}, {"member": "n = 2 in 16 formula units, Mg₁₂Ga₂Li₂O₁₆", "r²SCAN+rVV10": 4.86, "PBEsol": 3.94, "LDA": 4.27, "HSE06": 5.9, "dielectric-dependent hybrid": 7.16}], "agreement": {"margin": 0.02, "all methods": {"on_each_member's_sign": {"agree": 3, "disagree": 0}, "on_each_pair's_order": {"agree": 3, "disagree": 0}}, "PBEsol against r²SCAN+rVV10": {"on_each_member's_sign": {"agree": 3, "disagree": 0}, "on_each_pair's_order": {"agree": 3, "disagree": 0}, "mean_difference": -1.01, "mean_absolute_difference_as_percent_of_the_mean_size": 19.0, "mean_absolute_difference_in_changes_between_members_as_percent_of_their_mean_size": 20.2}, "LDA against r²SCAN+rVV10": {"on_each_member's_sign": {"agree": 3, "disagree": 0}, "on_each_pair's_order": {"agree": 3, "disagree": 0}, "mean_difference": -0.65, "mean_absolute_difference_as_percent_of_the_mean_size": 12.2, "mean_absolute_difference_in_changes_between_members_as_percent_of_their_mean_size": 13.5}, "HSE06 against r²SCAN+rVV10": {"on_each_member's_sign": {"agree": 3, "disagree": 0}, "on_each_pair's_order": {"agree": 3, "disagree": 0}, "mean_difference": 0.98, "mean_absolute_difference_as_percent_of_the_mean_size": 18.3, "mean_absolute_difference_in_changes_between_members_as_percent_of_their_mean_size": 14.6}, "dielectric-dependent hybrid against r²SCAN+rVV10": {"on_each_member's_sign": {"agree": 3, "disagree": 0}, "on_each_pair's_order": {"agree": 3, "disagree": 0}, "mean_difference": 2.34, "mean_absolute_difference_as_percent_of_the_mean_size": 43.7, "mean_absolute_difference_in_changes_between_members_as_percent_of_their_mean_size": 6.7}}}]}